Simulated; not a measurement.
{"material": "amorphous Si₈₃N₁₇ at 2.444 g/cm³", "family": "covalent amorphous films", "design": {"base": "Si", "second": "N", "second_percent": 17, "third": null, "third_percent": 0, "fourth": null, "fourth_percent": 0, "packing": 99}, "nominal_atomic_percent": {"N": 17.0, "Si": 83.0}, "method": "One cell of this glass, which learned potentials quenched from the melt and DFT then relaxed. One cell's values scatter about the glass's. Springs hindered gas molecules from forming while it was hot, and where there is Si they also hinder any O from bonding to C or H. The density is an input. So fast a quench leaves far more dangling bonds than a real film has, and the composition may really crystallise or unmix. VASP then calculated the cells in r²SCAN+rVV10 at one k-point, without spin. A cell counts as relaxed if no force is over 0.15 eV/Å. A learned potential proposes how the ions follow a strain or a field, and directions in which it slides are pinned. That can leave one cell's modulus a fifth too high. The moduli are Voigt's averages, an upper bound. Neighbours are counted within 0.4 Å of the sum of their covalent radii but not across four-membered rings, and their means are over the atoms other than hydrogen. The mean bond length averages each kind of bond's median, and leaves out bonds to hydrogen. The formation energy is from the elements' crystals and molecules, whose runs had their own cutoff and k-meshes, with no correction. The electrons' responses are plain r²SCAN's. The spectrum is of independent electrons on a finer mesh, with the empty bands raised by HSE06's shift. The index is at 633 nm, from ε∞ in a finite field, with that spectrum's dispersion. A defect's absorption can pull a cell's index below √ε∞.", "check_against_measurements": {"summary": "Against measurements on deposited films, at their measured densities, this method's mean error, and its root-mean-square error in a change, were: Young's modulus 15% high and 31% (9 cases, and 4 with no value); index 31% high and 76% (10 cases, and 7 with no value); dielectric constant κ 4% low and 23% (13 cases, and 1 with no value). Over amorphous materials of all sorts, they were 1% high and 2% for 50 bond lengths, and 1% high and 13% for 53 coordination numbers. The index did no better than predicting no change. No formation energy or thermal conductivity was compared.", "properties": {"Young's modulus": {"bar": "missed, with an error in a change of 31%, against a bar of 22% and 143% for predicting no change", "least_change_taken_as_resolved": "37%"}, "dielectric constant κ": {"bar": "missed, with an error in a change of 23%, against a bar of 15% and 40% for predicting no change", "least_change_taken_as_resolved": "27%"}, "mean bond length": {"bar": "missed, with an error in a change of 2.7% among films, against a bar of 2% and 22% for predicting no change", "least_change_taken_as_resolved": "4%"}, "mean coordination number": {"bar": "missed, with an error in a change of 13% (15% among films), against a bar of 10% and 69% for predicting no change", "least_change_taken_as_resolved": "17%"}}, "failed": {"refractive index": "an error in a change of 76%, against a bar of 3.5% and 18% for predicting no change"}}, "atoms_in_the_cell": {"N": 18, "Si": 85}, "density_g_per_cm3": 2.444, "youngs_modulus_gpa": 136.943, "mean_coordination": 3.786, "mean_bond_length_angstrom": 2.194, "formation_energy_ev_per_atom": -0.084, "pressure_gpa": -0.396, "bulk_modulus_gpa": 87.807, "shear_modulus_gpa": 55.216, "hse06_gap_between_levels_at_gamma_ev": 0.367, "failures": ["It gave no response to a field. Its gap in r²SCAN is under 0.25 eV, which is too narrow for a finite field."], "structure_from_the_learned_potential": {"cubic_cell_side_angstrom": 12.149, "positions_angstrom": {"N": [[9.019, 3.625, 0.342], [10.84, 2.022, 11.191], [4.586, 10.699, 5.869], [11.397, 7.514, 0.179], [2.834, 11.952, 10.132], [3.069, 0.389, 5.281], [9.247, 6.254, 1.159], [8.796, 8.801, 0.091], [4.389, 0.651, 7.881], [12.123, 6.224, 10.028], [4.969, 11.675, 3.154], [2.759, 10.13, 3.647], [2.599, 2.498, 9.245], [11.484, 4.677, 0.01], [2.311, 10.941, 7.601], [9.872, 4.129, 9.736], [10.484, 5.621, 7.855], [9.435, 6.788, 10.43]], "Si": [[10.923, 4.547, 3.335], [8.364, 8.008, 7.509], [5.03, 5.491, 3.07], [2.133, 8.756, 10.487], [11.839, 8.18, 3.433], [2.967, 10.481, 9.172], [0.581, 7.625, 9.148], [6.013, 6.183, 6.491], [9.404, 2.957, 10.94], [4.194, 5.469, 5.265], [4.101, 0.068, 1.727], [7.848, 3.245, 4.797], [10.248, 2.83, 4.71], [6.339, 5.211, 9.973], [10.28, 6.556, 4.291], [3.224, 8.44, 3.876], [7.234, 4.656, 3.046], [9.466, 11.422, 5.862], [12.053, 1.37, 4.09], [8.144, 11.745, 9.434], [12.09, 8.838, 5.717], [10.106, 4.722, 1.099], [7.505, 0.941, 1.467], [4.639, 7.416, 7.966], [1.859, 2.71, 3.602], [3.136, 2.259, 1.714], [3.905, 4.443, 1.232], [10.515, 5.744, 9.585], [3.885, 11.231, 4.395], [5.408, 8.001, 0.508], [3.702, 3.771, 8.682], [1.404, 9.959, 0.211], [12.143, 3.167, 11.51], [9.491, 6.253, 6.584], [10.107, 9.398, 6.897], [1.203, 1.625, 0.643], [0.823, 2.619, 9.253], [5.921, 1.324, 7.24], [1.027, 7.018, 6.856], [11.665, 8.978, 1.1], [11.467, 9.653, 8.754], [6.426, 10.592, 10.54], [5.696, 3.961, 11.898], [9.581, 11.834, 1.844], [7.243, 8.679, 11.457], [5.276, 7.89, 2.785], [3.635, 7.278, 11.428], [5.971, 10.068, 6.679], [3.208, 7.475, 6.054], [7.49, 3.3, 1.119], [0.182, 6.154, 11.768], [1.661, 6.931, 2.914], [11.665, 0.794, 10.216], [2.264, 6.135, 0.741], [3.549, 11.783, 6.764], [7.835, 7.126, 9.772], [4.139, 5.873, 9.622], [8.557, 6.592, 2.742], [8.437, 10.854, 3.719], [2.132, 10.928, 2.189], [6.502, 3.308, 8.451], [11.614, 0.433, 6.187], [0.886, 4.665, 6.217], [5.118, 9.602, 8.818], [5.442, 1.866, 10.872], [5.937, 1.884, 4.969], [1.459, 12.046, 11.254], [11.573, 2.784, 6.945], [7.625, 1.826, 9.951], [7.462, 8.573, 3.48], [3.071, 3.851, 6.474], [12.089, 0.177, 2.122], [6.907, 8.172, 5.721], [7.564, 11.759, 7.192], [6.553, 0.193, 3.496], [9.819, 3.964, 8.001], [0.657, 10.704, 7.119], [3.685, 1.151, 9.435], [7.763, 4.489, 6.741], [9.695, 7.338, 12.058], [1.028, 4.846, 3.861], [5.776, 0.013, 0.067], [9.863, 10.189, 0.248], [10.276, 11.078, 10.194], [3.531, 2.065, 5.049]]}}, "structure_relaxed_by_dft": {"cubic_cell_side_angstrom": 12.149, "positions_angstrom": {"N": [[9.03, 3.618, 0.37], [10.841, 2.02, 11.197], [4.578, 10.702, 5.864], [11.407, 7.518, 0.174], [2.829, 11.936, 10.116], [3.075, 0.415, 5.297], [9.27, 6.262, 1.166], [8.8, 8.809, 0.073], [4.404, 0.647, 7.889], [12.144, 6.217, 10.04], [4.95, 11.691, 3.16], [2.721, 10.152, 3.645], [2.636, 2.493, 9.297], [11.498, 4.681, 0.021], [2.312, 10.936, 7.6], [9.868, 4.137, 9.765], [10.485, 5.615, 7.875], [9.446, 6.796, 10.423]], "Si": [[10.932, 4.568, 3.352], [8.367, 8.026, 7.5], [5.019, 5.503, 3.103], [2.185, 8.741, 10.509], [11.83, 8.174, 3.418], [2.965, 10.465, 9.164], [0.606, 7.618, 9.161], [6.015, 6.193, 6.472], [9.401, 2.959, 10.953], [4.176, 5.467, 5.286], [4.082, 0.101, 1.736], [7.829, 3.287, 4.815], [10.235, 2.821, 4.677], [6.327, 5.262, 10.001], [10.264, 6.573, 4.294], [3.213, 8.456, 3.843], [7.224, 4.677, 3.043], [9.47, 11.428, 5.866], [12.07, 1.363, 4.077], [8.107, 11.733, 9.436], [12.073, 8.829, 5.712], [10.122, 4.724, 1.118], [7.488, 0.956, 1.477], [4.62, 7.39, 7.958], [1.879, 2.721, 3.599], [3.134, 2.28, 1.704], [3.892, 4.466, 1.236], [10.534, 5.741, 9.599], [3.864, 11.244, 4.4], [5.687, 7.392, 0.477], [3.747, 3.771, 8.704], [1.404, 9.962, 0.204], [12.144, 3.166, 11.514], [9.509, 6.259, 6.591], [10.111, 9.406, 6.912], [1.23, 1.631, 0.608], [0.864, 2.601, 9.291], [5.923, 1.332, 7.213], [1.016, 7.01, 6.851], [11.666, 8.984, 1.098], [11.484, 9.644, 8.772], [6.398, 10.576, 10.562], [5.682, 4.003, 11.907], [9.551, 11.828, 1.82], [7.226, 8.659, 11.453], [5.257, 7.878, 2.743], [3.708, 7.287, 11.463], [5.971, 10.076, 6.668], [3.182, 7.479, 6.032], [7.481, 3.314, 1.122], [0.202, 6.166, 11.777], [1.65, 6.93, 2.905], [11.636, 0.785, 10.207], [2.273, 6.155, 0.73], [3.548, 11.787, 6.773], [7.86, 7.155, 9.736], [4.096, 5.874, 9.647], [8.542, 6.601, 2.739], [8.431, 10.85, 3.721], [2.121, 10.937, 2.167], [6.435, 3.316, 8.464], [11.626, 0.436, 6.178], [0.872, 4.661, 6.207], [5.117, 9.585, 8.805], [5.453, 1.887, 10.866], [5.931, 1.908, 4.959], [1.427, 12.046, 11.216], [11.513, 2.804, 6.889], [7.623, 1.837, 9.931], [7.446, 8.579, 3.472], [3.072, 3.855, 6.513], [12.074, 0.222, 2.086], [6.9, 8.182, 5.712], [7.561, 11.771, 7.183], [6.546, 0.194, 3.498], [9.782, 3.97, 8.034], [0.654, 10.703, 7.123], [3.715, 1.129, 9.457], [7.743, 4.543, 6.753], [9.699, 7.346, 12.056], [1.045, 4.853, 3.854], [5.752, 0.022, 0.063], [9.865, 10.197, 0.226], [10.254, 11.079, 10.175], [3.522, 2.096, 5.062]]}}, "run_times": ["melt and quenches on learned NEPs in LAMMPS, and an anneal on PET-MAD-S 1.6, 6 runs (97 to 104 atoms): 4,519 to 6,346 s each on 4 vCPUs (AMD EPYC, Intel Xeon).", "r²SCAN+rVV10 relaxation in VASP, 6 runs (97 to 104 atoms): 559 to 1,216 s each on 16 vCPUs (AMD EPYC).", "r²SCAN response to a field in VASP, 3 runs (97 to 104 atoms): 2,479 to 4,710 s each on 16 vCPUs (AMD EPYC).", "r²SCAN+rVV10 force constants in VASP, 3 runs (97 to 104 atoms): 716 to 1,549 s each on 16 vCPUs (AMD EPYC).", "r²SCAN+rVV10 elastic constants in VASP, 6 runs (97 to 104 atoms): 712 to 1,656 s each on 16 vCPUs (AMD EPYC, Intel Xeon).", "HSE06 levels in VASP, 4 runs (97 to 104 atoms): 109 to 160 s each on 16 vCPUs (AMD EPYC).", "r²SCAN optical spectrum in VASP, 4 runs (97 to 104 atoms): 328 to 920 s each on 16 vCPUs (AMD EPYC, Intel Xeon).", "r²SCAN response to a field in VASP, with no result: 44 s on 16 vCPUs (Intel Xeon)."]}